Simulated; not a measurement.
{"material": "Al0.75Sc0.25N with Si on 4.17% of the cation sites and C on 4.17% of the anion sites, stress-free", "wanted": "its permittivity, stiffness and piezoelectric constants", "series": ["Wurtzites with 2 Si on cation sites and 2 C on anion sites, in a cell of 48 formula units, stress-free: the host changes", "Al0.75Sc0.25N with n Si on cation sites and n C on anion sites, in a cell of 48 formula units, stress-free: the number n changes", "Al0.75Sc0.25N with 2 X on cation sites and 2 C on anion sites, in a cell of 48 formula units, stress-free: the element X changes"], "method": "Plane-wave PAW DFT in our DFT code, at 0 K, in a neutral periodic cell of 48 formula units, Al34Sc12Si2C2N46, with a smooth cutoff centred at 570 eV (510 in HSE06). Structures were searched with the learned potential PET-MAD, and relaxed on the forces of r²SCAN+rVV10. The cations are in one fixed quasi-random arrangement. Vacancies and guest anions are on the lowest sites that a search of the stress-free phase found. The cell's a and c are relaxed, and it keeps its hexagonal shape. Values in r²SCAN, PBEsol, LDA and HSE06 are each relaxed again in that functional, on its own lattice. Gaps are between the last filled and the first empty level on four k-points that include Γ, after a search for lower electronic states. Optical permittivities and Born charges are by perturbation theory, on k-points that our DFT code refines. The ions' harmonic response, the stiffness and the Berry phases are by finite differences on the k-point (¼, ¼, ¼), and in HSE06 on those four points.", "definitions": "Permittivities are relative and at fixed strain, stiffnesses are at fixed field, and piezoelectric constants are the proper ones. All are those of one domain, with no part from moving walls, hopping defects or a change of phase. Axis 3 is c, from a cation to the anion that it bonds along c, and the tensors are averaged about it. d33f = e33/C33 and e31f = e31 − e33·C13/C33 are a clamped film's, kt² = e33²/(e33² + ε₀·ε33·C33), and the sound speed is the longitudinal one at open circuit. The effective polar frequency is that at which one vibration with all the Born charges' strength would give the ions' part of the permittivity. The shifts are means along axis 3, for a field or a strain along it, and linearity is tested only there. Coordinations are Hoppe's effective ones.", "known_errors": ["Mean errors of r²SCAN+rVV10 against measurements at room temperature, with marks that were set beforehand: undoped wurtzites' stiffness, 5% on 15 values (mark 10%); undoped wurtzites' piezoelectric constants, 17% on 6 values (mark 20%); undoped wurtzites' static permittivity, 8% on 5 values (mark 15%); AlScN's stiffness, 5% on 14 values (mark 10%) and 8% on 6 changes with doping (mark 50%); AlScN's piezoelectric constants e, 10% on 11 values (mark 20%) and 22% on 2 changes with doping (mark 50%); AlScN's piezoelectric constants d, 13% on 7 values (mark 30%); d33 in wurtzite alloys other than AlScN, 57% on 4 values (mark 30%), which misses; their gain in d33, 37% on 6 changes with doping (mark 50%); AlN alloys' coupling, 36% on 7 values (mark 30%) and 65% on 2 changes with doping (mark 50%), which misses; AlN alloys' sound speed, 6% on 5 values (mark 7%) and 20% on 3 changes with doping (mark 50%); AlN alloys' static permittivity, 19% on 8 values (mark 20%); wurtzites' optical permittivity, 12% on 11 values (mark 10%) and 37% on 5 changes with doping (mark 50%), which misses.", "For AlN and its alloys alone, the sizes were off by these amounts: static permittivity −35 to +15% (9 values); constants e −13 to +24% (14 values); constants d −22 to +28% (9 values); coupling −4 to +94% (7 values); stiffness −16 to +14% (19 values); optical permittivity −6 to −3% (3 values).", "Most alloys' measured values are films' or resonators', and laboratories differ by up to about half, so that error may not all be the method's. Strained films, GaN's piezoelectric constants and hosts other than AlN, GaN and ZnO weren't checked against measurements.", "Against denser k-meshes, in three alloys, the semilocal permittivities, stiffnesses and e33 moved by 0.2% at most, and the shears' e by under 2%.", "In 8 polar cells VASP, along our DFT code's patterns of shifts, differed on average by 12.6% in the ions' part of ε33, 1.2% in e33 and 0.3% in C33.", "In 12 nitride alloys, the standard deviation between two or three quasi-random arrangements was 0 to 8% in e33, 1 to 12% in d33f and 0 to 5% in ε33."], "phases": {"wurtzite": {"static_permittivity_33": {"r²SCAN+rVV10": 12.52, "r²SCAN": 12.52, "PBEsol": 13.41, "LDA": 13.21, "HSE06": 12.4}, "static_permittivity_11": {"r²SCAN+rVV10": 9.26, "r²SCAN": 9.29, "PBEsol": 9.82, "LDA": 9.63, "HSE06": 9.09}, "optical_permittivity_33": {"r²SCAN+rVV10": 5.15, "r²SCAN": 5.13, "PBEsol": 5.64, "LDA": 5.58, "HSE06": 4.93}, "optical_permittivity_11": {"r²SCAN+rVV10": 4.9, "r²SCAN": 4.88, "PBEsol": 5.33, "LDA": 5.27, "HSE06": 4.7}, "e33_C_per_m2": {"r²SCAN+rVV10": 2.41, "r²SCAN": 2.32, "PBEsol": 2.54, "LDA": 2.68, "HSE06": 2.43}, "e31_C_per_m2": {"r²SCAN+rVV10": -0.74, "r²SCAN": -0.71, "PBEsol": -0.77, "LDA": -0.81, "HSE06": -0.73}, "e15_C_per_m2": {"r²SCAN+rVV10": -0.25, "r²SCAN": -0.24, "PBEsol": -0.26, "LDA": -0.28, "HSE06": -0.25}, "d33_pm_per_V": {"r²SCAN+rVV10": 16.2, "r²SCAN": 15.2, "PBEsol": 20.2, "LDA": 21.3, "HSE06": 16.6}, "d31_pm_per_V": {"r²SCAN+rVV10": -5.8, "r²SCAN": -5.5, "PBEsol": -7.2, "LDA": -7.6, "HSE06": -5.9}, "d15_pm_per_V": {"r²SCAN+rVV10": -2.3, "r²SCAN": -2.2, "PBEsol": -2.6, "LDA": -2.6, "HSE06": -2.2}, "d33f_pm_per_V": {"r²SCAN+rVV10": 9.97, "r²SCAN": 9.52, "PBEsol": 11.7, "LDA": 12.03, "HSE06": 10.15}, "e31f_C_per_m2": {"r²SCAN+rVV10": -2.03, "r²SCAN": -1.91, "PBEsol": -2.26, "LDA": -2.44, "HSE06": -2.05}, "thickness_coupling_kt2_percent": {"r²SCAN+rVV10": 17.8, "r²SCAN": 16.6, "PBEsol": 20.0, "LDA": 21.6, "HSE06": 18.3}, "C33_GPa": {"r²SCAN+rVV10": 242, "r²SCAN": 244, "PBEsol": 217, "LDA": 222, "HSE06": 239}, "C11_GPa": {"r²SCAN+rVV10": 334, "r²SCAN": 332, "PBEsol": 314, "LDA": 329, "HSE06": 335}, "C12_GPa": {"r²SCAN+rVV10": 152, "r²SCAN": 148, "PBEsol": 148, "LDA": 158, "HSE06": 150}, "C13_GPa": {"r²SCAN+rVV10": 129, "r²SCAN": 126, "PBEsol": 127, "LDA": 135, "HSE06": 129}, "C44_GPa": {"r²SCAN+rVV10": 109, "r²SCAN": 108, "PBEsol": 101, "LDA": 105, "HSE06": 110}, "sound_speed_along_c_km_per_s": {"r²SCAN+rVV10": 9.34, "r²SCAN": 9.34, "PBEsol": 8.99, "LDA": 9.08, "HSE06": 9.33}, "gap_eV": {"r²SCAN+rVV10": 3.31, "r²SCAN": 3.33, "PBEsol": 2.9, "LDA": 2.86, "HSE06": 4.17}, "lattice_constants_A": {"r²SCAN+rVV10": [3.222, 4.987], "r²SCAN": [3.225, 5.001], "PBEsol": [3.228, 4.979], "LDA": [3.205, 4.929], "HSE06": [3.223, 4.985]}, "what_explains_them_in_r²SCAN+rVV10": {"c_over_a": 1.548, "mean_u": 0.3917, "least_and_most_buckling_of_a_column_A": [0.34, 0.65], "volume_per_cation_site_A3": 22.42, "density_g_per_cm3": 3.366, "by_element": {"Al": {"coordination": 4.0, "bond_A": 1.905, "bader_charge_e": 2.49, "born_charge_11_33_e": [2.61, 2.72], "shift_against_N_pm_per_MV_per_cm": 0.25, "shift_against_N_pm_per_percent_of_strain": 0.98}, "Sc": {"coordination": 4.0, "bond_A": 2.075, "bader_charge_e": 1.89, "born_charge_11_33_e": [3.03, 3.3], "shift_against_N_pm_per_MV_per_cm": 0.46, "shift_against_N_pm_per_percent_of_strain": 2.44}, "Si": {"coordination": 4.0, "bond_A": 1.816, "bader_charge_e": 3.05, "born_charge_11_33_e": [2.96, 3.45], "shift_against_N_pm_per_MV_per_cm": 0.15, "shift_against_N_pm_per_percent_of_strain": 0.12}, "N": {"coordination": 3.8, "bond_A": 1.927, "bader_charge_e": -2.33, "born_charge_11_33_e": [-2.74, -2.89]}, "C": {"coordination": 3.9, "bond_A": 1.925, "bader_charge_e": -3.02, "born_charge_11_33_e": [-2.49, -3.15], "shift_against_N_pm_per_MV_per_cm": -0.08, "shift_against_N_pm_per_percent_of_strain": -1.25}}, "largest_shear_stress_that_the_held_shape_leaves_GPa": 1.0, "vacancies'_and_guest_anions'_sites": [{"what": "C", "bonded_sites": ["Al", "Al", "Al", "Si"], "nearest_dopant_A": 1.9}, {"what": "C", "bonded_sites": ["Al", "Al", "Al", "Si"], "nearest_dopant_A": 1.9}], "effective_polar_frequency_11_33_per_cm": [628, 513], "ions'_part_of_the_permittivity_33": {"linear": 7.37, "between fields of ±1 MV/cm": 7.35}, "with_the_ions_clamped": {"e33_C_per_m2": -0.49, "C33_GPa": 393}, "ions'_part_of_e33_C_per_m2": {"linear": 2.9, "between strains of ±0.5%": 2.91}}}}, "changes": {"from": "AlN with Sc on 25% of the cation sites, stress-free", "the wurtzite phase's static permittivity along c": {"r²SCAN+rVV10": 0.55, "r²SCAN": 0.54, "PBEsol": 0.61, "LDA": 0.63, "HSE06": 0.54, "methods_agree_on_the_sign": "yes"}, "the wurtzite phase's e33, in C/m²": {"r²SCAN+rVV10": 0.16, "r²SCAN": 0.15, "PBEsol": 0.18, "LDA": 0.19, "HSE06": 0.16, "methods_agree_on_the_sign": "yes"}, "the wurtzite phase's d33 with its plane clamped, in pm/V": {"r²SCAN+rVV10": 0.91, "r²SCAN": 0.86, "PBEsol": 1.15, "LDA": 1.19, "HSE06": 0.95, "methods_agree_on_the_sign": "yes"}, "the wurtzite phase's thickness coupling kt², in %": {"r²SCAN+rVV10": 1.7, "r²SCAN": 1.6, "PBEsol": 2.0, "LDA": 2.1, "HSE06": 1.7, "methods_agree_on_the_sign": "yes"}, "the wurtzite phase's C33, in GPa": {"r²SCAN+rVV10": -6, "r²SCAN": -7, "PBEsol": -7, "LDA": -8, "HSE06": -7, "methods_agree_on_the_sign": "yes"}}, "r²SCAN+rVV10_structure_of_the_wurtzite_phase": {"cell_A": [[9.665, 0.0, 0.0], [0.0, 11.161, 0.0], [0.0, 0.0, 9.975]], "fractional_positions": {"Al": "0.9992 0.0035 0.0012; 0.1596 0.2524 0.0026; 0.9977 0.1631 0.2529; 0.1611 0.4146 0.2497; 0.9929 0.0012 0.5033; 0.1531 0.2517 0.5017; 0.9942 0.1699 0.7532; 0.1558 0.4143 0.7545; 0.0017 0.5025 0.9964; 0.1560 0.9194 0.2589; 0.9914 0.4950 0.4995; 0.1571 0.7535 0.5054; 0.9901 0.6637 0.7432; 0.1583 0.9201 0.7480; 0.3286 0.1733 0.2616; 0.5027 0.4093 0.2610; 0.5082 0.2483 0.5002; 0.3323 0.4960 0.0076; 0.5028 0.7486 0.9985; 0.5074 0.9201 0.2593; 0.5109 0.7505 0.5060; 0.5058 0.9124 0.7466; 0.8362 0.2451 0.0006; 0.6698 0.1599 0.2589; 0.6748 0.9980 0.5052; 0.8333 0.2512 0.5004; 0.6751 0.1660 0.7481; 0.6637 0.5028 0.9985; 0.8401 0.7470 0.9973; 0.8401 0.9177 0.2547; 0.6795 0.5006 0.5014; 0.8340 0.7506 0.5024; 0.6791 0.6695 0.7550; 0.8399 0.9151 0.7502", "Sc": "0.1552 0.7512 0.9896; 0.3316 0.0008 0.0053; 0.5051 0.2553 0.0012; 0.3336 0.9953 0.4853; 0.3277 0.1653 0.7377; 0.5047 0.4196 0.7368; 0.3314 0.6719 0.2442; 0.3234 0.4979 0.4856; 0.3324 0.6690 0.7434; 0.6732 0.9934 0.9935; 0.8364 0.4145 0.2319; 0.6710 0.6699 0.2440", "Si": "0.0041 0.6714 0.2573; 0.8374 0.4172 0.7601", "N": "0.0000 0.0022 0.1933; 0.1599 0.2494 0.1951; 0.9946 0.1637 0.4439; 0.1437 0.4074 0.4362; 0.9959 0.0068 0.6930; 0.1461 0.2563 0.6907; 0.9994 0.1661 0.9436; 0.1662 0.4175 0.9472; 0.0171 0.5223 0.1872; 0.1477 0.7582 0.2002; 0.1470 0.9144 0.4462; 0.9890 0.4930 0.6959; 0.1482 0.7560 0.7002; 0.9862 0.6575 0.9302; 0.1557 0.9273 0.9366; 0.3312 0.0021 0.2257; 0.5018 0.2439 0.2135; 0.3293 0.1835 0.4553; 0.5166 0.4137 0.4549; 0.3334 0.9827 0.6962; 0.5149 0.2418 0.6904; 0.3226 0.1760 0.9463; 0.4971 0.4310 0.9431; 0.3340 0.4840 0.2072; 0.5013 0.7670 0.1867; 0.3352 0.6854 0.4590; 0.5208 0.9104 0.4472; 0.3136 0.4925 0.6906; 0.5200 0.7493 0.6949; 0.3401 0.6600 0.9612; 0.4982 0.9050 0.9341; 0.6712 0.9972 0.2037; 0.8320 0.2327 0.1917; 0.6714 0.1624 0.4500; 0.8317 0.4115 0.4423; 0.6739 0.9992 0.6989; 0.8338 0.2618 0.6948; 0.6787 0.1675 0.9350; 0.6509 0.4944 0.1890; 0.8584 0.7529 0.1897; 0.6689 0.6642 0.4510; 0.8342 0.9161 0.4453; 0.6962 0.5044 0.6951; 0.8340 0.7536 0.6930; 0.6704 0.6697 0.9503; 0.8515 0.9072 0.9396", "C": "0.9979 0.6622 0.4396; 0.8333 0.4143 0.9461"}}, "run_times": ["one phase's search with PET-MAD, and its r²SCAN+rVV10 relaxations in our DFT code, 2 runs (96 atoms): 1,470 to 1,727 s each on 8 vCPUs (Intel Xeon).", "r²SCAN+rVV10 relaxations and responses to fields and strains, for 1 phase, in our DFT code (96 atoms): 969 s on 16 vCPUs (Intel Xeon).", "the phases relaxed again in r²SCAN, in our DFT code, with steps from PET-MAD (96 atoms): 41 s on 8 vCPUs (Intel Xeon).", "r²SCAN relaxations and responses to fields and strains, for 1 phase, in our DFT code (96 atoms): 848 s on 16 vCPUs (Intel Xeon).", "the phases relaxed again in PBEsol, in our DFT code, with steps from PET-MAD (96 atoms): 80 s on 8 vCPUs (Intel Xeon).", "PBEsol relaxations and responses to fields and strains, for 1 phase, in our DFT code (96 atoms): 359 s on 16 vCPUs (Intel Xeon 6975P-C).", "the phases relaxed again in LDA, in our DFT code, with steps from PET-MAD (96 atoms): 45 s on 8 vCPUs (Intel Xeon).", "LDA relaxations and responses to fields and strains, for 1 phase, in our DFT code (96 atoms): 339 s on 16 vCPUs (Intel Xeon).", "HSE06 relaxations and responses to fields and strains, for 1 phase, in our DFT code (96 atoms): 6,745 s on 16 vCPUs (Intel Xeon)."]}